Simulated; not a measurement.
{"material": "amorphous P₀.₇Si₀.₃O₂.₃₅ on GaN", "family": "amorphous insulators on GaN and silicon carbide", "design": {"channel": "GaN", "host": "P", "guest": "Si", "share": 0.3, "nitrogen": 0}, "what": "one periodic stack of amorphous P₀.₇Si₀.₃O₂.₃₅ and GaN(0001), with two interfaces", "formula": "Ga120H18N120O89P24Si10", "method": "Quenched from the melt with the learned potential PET-MAD, and partly relaxed in r²SCAN with the channel's inner planes held. The barriers use this stack's line-up, HSE06 edges for the channel, and dielectric-dependent PBE0 edges for the vibrating glass. The channel is two mirrored halves, whose backs are capped with hydrogen and face each other across a gap.", "check_against_measurements": {"summary": "Barriers for holes were compared with 18 photoemission values from three groups, mostly of simple oxides on GaN. A change of insulator within one group's values was 0.63 eV off, against 1.03 eV for predicting no change, but among the metal oxides alone it was hardly better than predicting no change. Barriers for electrons failed the same check (1.6 eV off, no better than no change), and oxynitrides, the interface's own dipole and the other properties are unchecked.", "properties": {"barrier for holes": {"bar": "missed, with an error in a change of 0.63 eV, where 0.5 was allowed and predicting no change gives 1.03", "least_change_taken_as_resolved": "0.65 eV"}}, "failed": {"barrier for electrons": "an error in a change of 1.63 eV, against a bar of 0.50 and 1.60 for predicting no change"}}, "known_limit": "Against 12 measured cases on GaN and SiC, ten of this method's conduction edges were within about 0.8 eV, as often high as low. MgO's was about 3 eV too low, and that of an oxide of Al and Ti 1.5 eV too high. So a change in the barrier for electrons between insulators was no better than predicting none.", "caveats": ["By our own rule, a cell is partly crystallised if its cations' strongest Bragg peak is over half a perfect crystal's. Glassy ones have 0.15 to 0.4 of it, and some lie between.", "The hybrid's gaps of these glasses can miss those of real films by about 2 eV either way. Silica's is 9.9 eV against a measured 8.9 (Afanas'ev and Stesmans, 2000), and MgO's barriers on GaN are 2.3 eV for holes and 0.1 for electrons, against a measured 1.2 and 2.8 (Supardan and colleagues, 2019)."], "quench_ps": 13.8, "partly_crystallised": false, "strongest_bragg_peak_of_the_cations": 0.224, "barriers_ev": {"electrons": 4.938, "holes": 1.618}, "r2scan_gap_at_one_k_point_ev": 1.435, "largest_force_left_ev_angstrom": 0.102, "structure_from_learned_potential": {"lattice_angstrom": [[9.567, 5.524, 0.0], [-9.567, 5.524, 0.0], [0.0, 0.0, 48.606]], "sites_fractional": [["Ga", 0.0023, 0.5014, 0.579], ["Ga", 0.1665, 0.8334, 0.5763], ["Ga", 0.0001, 0.0, 0.5732], ["Ga", 0.1643, 0.3344, 0.5735], ["Ga", 0.3322, 0.669, 0.5775], ["Ga", 0.3327, 0.1705, 0.5767], ["Ga", 0.4978, 0.4992, 0.5766], ["Ga", 0.6657, 0.8329, 0.5733], ["Ga", 0.4987, 0.0008, 0.5779], ["Ga", 0.6674, 0.3374, 0.5786], ["Ga", 0.8326, 0.6694, 0.5792], ["Ga", 0.8353, 0.1591, 0.5807], ["N", 0.1658, 0.6662, 0.5637], ["N", 0.3337, 0.004, 0.5643], ["N", 0.1665, 0.1668, 0.5623], ["N", 0.3336, 0.5053, 0.5632], ["N", 0.4986, 0.8353, 0.5637], ["N", 0.501, 0.3339, 0.5636], ["N", 0.6652, 0.6622, 0.5636], ["N", 0.8328, 0.0016, 0.562], ["N", 0.6694, 0.1675, 0.5672], ["N", 0.836, 0.5042, 0.5658], ["N", 0.9998, 0.8296, 0.5635], ["N", 0.9934, 0.3303, 0.565], ["Ga", 0.1663, 0.666, 0.524], ["Ga", 0.3335, 0.0008, 0.524], ["Ga", 0.1673, 0.1665, 0.5228], ["Ga", 0.3343, 0.5019, 0.5234], ["Ga", 0.499, 0.8335, 0.5236], ["Ga", 0.5004, 0.3334, 0.5239], ["Ga", 0.6669, 0.6651, 0.5236], ["Ga", 0.8334, 0.0016, 0.5229], ["Ga", 0.6677, 0.1669, 0.5252], ["Ga", 0.8341, 0.5012, 0.5249], ["Ga", 0.9997, 0.8315, 0.5235], ["Ga", 0.9976, 0.3326, 0.5243], ["N", 0.0, 0.5, 0.5106], ["N", 0.1667, 0.8333, 0.5106], ["N", 0.0, 0.0, 0.5106], ["N", 0.1667, 0.3333, 0.5106], ["N", 0.3333, 0.6667, 0.5106], ["N", 0.3333, 0.1667, 0.5106], ["N", 0.5, 0.5, 0.5106], ["N", 0.6667, 0.8333, 0.5106], ["N", 0.5, 0.0, 0.5106], ["N", 0.6667, 0.3333, 0.5106], ["N", 0.8333, 0.6667, 0.5106], ["N", 0.8333, 0.1667, 0.5106], ["Ga", 0.0, 0.5, 0.4704], ["Ga", 0.1667, 0.8333, 0.4704], ["Ga", 0.0, 0.0, 0.4704], ["Ga", 0.1667, 0.3333, 0.4704], ["Ga", 0.3333, 0.6667, 0.4704], ["Ga", 0.3333, 0.1667, 0.4704], ["Ga", 0.5, 0.5, 0.4704], ["Ga", 0.6667, 0.8333, 0.4704], ["Ga", 0.5, 0.0, 0.4704], ["Ga", 0.6667, 0.3333, 0.4704], ["Ga", 0.8333, 0.6667, 0.4704], ["Ga", 0.8333, 0.1667, 0.4704], ["N", 0.1667, 0.6667, 0.4572], ["N", 0.3333, 1.0, 0.4572], ["N", 0.1667, 0.1667, 0.4572], ["N", 0.3333, 0.5, 0.4572], ["N", 0.5, 0.8333, 0.4572], ["N", 0.5, 0.3333, 0.4572], ["N", 0.6667, 0.6667, 0.4572], ["N", 0.8333, 1.0, 0.4572], ["N", 0.6667, 0.1667, 0.4572], ["N", 0.8333, 0.5, 0.4572], ["N", 0.0, 0.8333, 0.4572], ["N", 1.0, 0.3333, 0.4572], ["Ga", 0.1667, 0.6667, 0.4169], ["Ga", 0.3333, 1.0, 0.4169], ["Ga", 0.1667, 0.1667, 0.4169], ["Ga", 0.3333, 0.5, 0.4169], ["Ga", 0.5, 0.8333, 0.4169], ["Ga", 0.5, 0.3333, 0.4169], ["Ga", 0.6667, 0.6667, 0.4169], ["Ga", 0.8333, 1.0, 0.4169], ["Ga", 0.6667, 0.1667, 0.4169], ["Ga", 0.8333, 0.5, 0.4169], ["Ga", 0.0, 0.8333, 0.4169], ["Ga", 1.0, 0.3333, 0.4169], ["N", 0.0, 0.5, 0.4038], ["N", 0.1667, 0.8333, 0.4038], ["N", 0.0, 0.0, 0.4038], ["N", 0.1667, 0.3333, 0.4038], ["N", 0.3333, 0.6667, 0.4038], ["N", 0.3333, 0.1667, 0.4038], ["N", 0.5, 0.5, 0.4038], ["N", 0.6667, 0.8333, 0.4038], ["N", 0.5, 0.0, 0.4038], ["N", 0.6667, 0.3333, 0.4038], ["N", 0.8333, 0.6667, 0.4038], ["N", 0.8333, 0.1667, 0.4038], ["Ga", 0.0, 0.5, 0.3635], ["Ga", 0.1667, 0.8333, 0.3635], ["Ga", 0.0, 0.0, 0.3635], ["Ga", 0.1667, 0.3333, 0.3635], ["Ga", 0.3333, 0.6667, 0.3635], ["Ga", 0.3333, 0.1667, 0.3635], ["Ga", 0.5, 0.5, 0.3635], ["Ga", 0.6667, 0.8333, 0.3635], ["Ga", 0.5, 0.0, 0.3635], ["Ga", 0.6667, 0.3333, 0.3635], ["Ga", 0.8333, 0.6667, 0.3635], ["Ga", 0.8333, 0.1667, 0.3635], ["N", 0.1667, 0.6667, 0.3503], ["N", 0.3333, 1.0, 0.3503], ["N", 0.1667, 0.1667, 0.3503], ["N", 0.3333, 0.5, 0.3503], ["N", 0.5, 0.8333, 0.3503], ["N", 0.5, 0.3333, 0.3503], ["N", 0.6667, 0.6667, 0.3503], ["N", 0.8333, 1.0, 0.3503], ["N", 0.6667, 0.1667, 0.3503], ["N", 0.8333, 0.5, 0.3503], ["N", 0.0, 0.8333, 0.3503], ["N", 1.0, 0.3333, 0.3503], ["H", 0.3333, 1.0, 0.3294], ["H", 0.1667, 0.1667, 0.3294], ["H", 0.3333, 0.5, 0.3294], ["H", 0.5, 0.8333, 0.3294], ["H", 0.6667, 0.6667, 0.3294], ["H", 0.6667, 0.1667, 0.3294], ["H", 0.8333, 0.5, 0.3294], ["H", 0.0, 0.8333, 0.3294], ["H", 1.0, 0.3333, 0.3294], ["Ga", 0.009, 0.4996, 0.0012], ["Ga", 0.1695, 0.8426, 0.9995], ["Ga", 0.0007, 0.9964, 0.0025], ["Ga", 0.1667, 0.3242, 0.9997], ["Ga", 0.3408, 0.6665, 0.9991], ["Ga", 0.3409, 0.1656, 0.0011], ["Ga", 0.5035, 0.4983, 0.0012], ["Ga", 0.67, 0.8311, 0.0043], ["Ga", 0.4921, 0.9888, 0.9985], ["Ga", 0.6754, 0.3346, 0.9993], ["Ga", 0.8348, 0.6623, 0.0013], ["Ga", 0.8303, 0.1587, 0.9989], ["N", 0.1742, 0.6727, 0.0114], ["N", 0.3368, 0.9988, 0.0146], ["N", 0.1713, 0.1627, 0.0139], ["N", 0.3313, 0.4939, 0.0125], ["N", 0.5012, 0.8306, 0.0143], ["N", 0.5089, 0.3353, 0.0127], ["N", 0.67, 0.6621, 0.0149], ["N", 0.8342, 0.9995, 0.0147], ["N", 0.6626, 0.1606, 0.0109], ["N", 0.8416, 0.4984, 0.0138], ["N", 0.9974, 0.8288, 0.014], ["N", 0.9993, 0.3267, 0.0122], ["Ga", 0.1686, 0.6688, 0.0527], ["Ga", 0.334, 0.9996, 0.0538], ["Ga", 0.1678, 0.1665, 0.0537], ["Ga", 0.3328, 0.4993, 0.0531], ["Ga", 0.4993, 0.8333, 0.0538], ["Ga", 0.5015, 0.3336, 0.0533], ["Ga", 0.6674, 0.6657, 0.0544], ["Ga", 0.8336, 0.0007, 0.0542], ["Ga", 0.6654, 0.1652, 0.0524], ["Ga", 0.8343, 0.4997, 0.0538], ["Ga", 0.9998, 0.8326, 0.0538], ["Ga", 0.9997, 0.3317, 0.0531], ["N", 0.0, 0.5, 0.0666], ["N", 0.1667, 0.8333, 0.0666], ["N", 0.0, 0.0, 0.0666], ["N", 0.1667, 0.3333, 0.0666], ["N", 0.3333, 0.6667, 0.0666], ["N", 0.3333, 0.1667, 0.0666], ["N", 0.5, 0.5, 0.0666], ["N", 0.6667, 0.8333, 0.0666], ["N", 0.5, 0.0, 0.0666], ["N", 0.6667, 0.3333, 0.0666], ["N", 0.8333, 0.6667, 0.0666], ["N", 0.8333, 0.1667, 0.0666], ["Ga", 0.0, 0.5, 0.1069], ["Ga", 0.1667, 0.8333, 0.1069], ["Ga", 0.0, 0.0, 0.1069], ["Ga", 0.1667, 0.3333, 0.1069], ["Ga", 0.3333, 0.6667, 0.1069], ["Ga", 0.3333, 0.1667, 0.1069], ["Ga", 0.5, 0.5, 0.1069], ["Ga", 0.6667, 0.8333, 0.1069], ["Ga", 0.5, 0.0, 0.1069], ["Ga", 0.6667, 0.3333, 0.1069], ["Ga", 0.8333, 0.6667, 0.1069], ["Ga", 0.8333, 0.1667, 0.1069], ["N", 0.1667, 0.6667, 0.12], ["N", 0.3333, 1.0, 0.12], ["N", 0.1667, 0.1667, 0.12], ["N", 0.3333, 0.5, 0.12], ["N", 0.5, 0.8333, 0.12], ["N", 0.5, 0.3333, 0.12], ["N", 0.6667, 0.6667, 0.12], ["N", 0.8333, 1.0, 0.12], ["N", 0.6667, 0.1667, 0.12], ["N", 0.8333, 0.5, 0.12], ["N", 0.0, 0.8333, 0.12], ["N", 1.0, 0.3333, 0.12], ["Ga", 0.1667, 0.6667, 0.1603], ["Ga", 0.3333, 1.0, 0.1603], ["Ga", 0.1667, 0.1667, 0.1603], ["Ga", 0.3333, 0.5, 0.1603], ["Ga", 0.5, 0.8333, 0.1603], ["Ga", 0.5, 0.3333, 0.1603], ["Ga", 0.6667, 0.6667, 0.1603], ["Ga", 0.8333, 1.0, 0.1603], ["Ga", 0.6667, 0.1667, 0.1603], ["Ga", 0.8333, 0.5, 0.1603], ["Ga", 0.0, 0.8333, 0.1603], ["Ga", 1.0, 0.3333, 0.1603], ["N", 0.0, 0.5, 0.1735], ["N", 0.1667, 0.8333, 0.1735], ["N", 0.0, 0.0, 0.1735], ["N", 0.1667, 0.3333, 0.1735], ["N", 0.3333, 0.6667, 0.1735], ["N", 0.3333, 0.1667, 0.1735], ["N", 0.5, 0.5, 0.1735], ["N", 0.6667, 0.8333, 0.1735], ["N", 0.5, 0.0, 0.1735], ["N", 0.6667, 0.3333, 0.1735], ["N", 0.8333, 0.6667, 0.1735], ["N", 0.8333, 0.1667, 0.1735], ["Ga", 0.0, 0.5, 0.2137], ["Ga", 0.1667, 0.8333, 0.2137], ["Ga", 0.0, 0.0, 0.2137], ["Ga", 0.1667, 0.3333, 0.2137], ["Ga", 0.3333, 0.6667, 0.2137], ["Ga", 0.3333, 0.1667, 0.2137], ["Ga", 0.5, 0.5, 0.2137], ["Ga", 0.6667, 0.8333, 0.2137], ["Ga", 0.5, 0.0, 0.2137], ["Ga", 0.6667, 0.3333, 0.2137], ["Ga", 0.8333, 0.6667, 0.2137], ["Ga", 0.8333, 0.1667, 0.2137], ["N", 0.1667, 0.6667, 0.2269], ["N", 0.3333, 1.0, 0.2269], ["N", 0.1667, 0.1667, 0.2269], ["N", 0.3333, 0.5, 0.2269], ["N", 0.5, 0.8333, 0.2269], ["N", 0.5, 0.3333, 0.2269], ["N", 0.6667, 0.6667, 0.2269], ["N", 0.8333, 1.0, 0.2269], ["N", 0.6667, 0.1667, 0.2269], ["N", 0.8333, 0.5, 0.2269], ["N", 0.0, 0.8333, 0.2269], ["N", 1.0, 0.3333, 0.2269], ["H", 0.3333, 1.0, 0.2479], ["H", 0.1667, 0.1667, 0.2479], ["H", 0.3333, 0.5, 0.2479], ["H", 0.5, 0.8333, 0.2479], ["H", 0.6667, 0.6667, 0.2479], ["H", 0.6667, 0.1667, 0.2479], ["H", 0.8333, 0.5, 0.2479], ["H", 0.0, 0.8333, 0.2479], ["H", 1.0, 0.3333, 0.2479], ["Si", 0.6997, 0.3673, 0.6461], ["O", 0.4087, 0.2384, 0.7092], ["O", 0.1324, 0.7642, 0.8434], ["O", 0.9649, 0.3108, 0.7025], ["Si", 0.4344, 0.1614, 0.6823], ["O", 0.0167, 0.5945, 0.7777], ["O", 0.6334, 0.83, 0.8753], ["O", 0.7981, 0.1349, 0.9614], ["O", 0.5614, 0.6954, 0.9233], ["O", 0.1793, 0.591, 0.8684], ["O", 0.7592, 0.7453, 0.7917], ["P", 0.3753, 0.7594, 0.7346], ["O", 0.5732, 0.5267, 0.8836], ["O", 0.1552, 0.2793, 0.962], ["Si", 0.3614, 0.8678, 0.9335], ["O", 0.1543, 0.9044, 0.9655], ["P", 0.6486, 0.9869, 0.7519], ["O", 0.4609, 0.9737, 0.616], ["P", 0.3174, 0.3401, 0.6225], ["O", 0.4257, 0.9099, 0.964], ["O", 0.3363, 0.7105, 0.6154], ["O", 0.2647, 0.0955, 0.6754], ["O", 0.9749, 0.1598, 0.9254], ["P", 0.2398, 0.1554, 0.7047], ["O", 0.6775, 0.8789, 0.8215], ["P", 0.801, 0.5115, 0.9453], ["O", 0.8327, 0.9187, 0.6504], ["O", 0.311, 0.8384, 0.6571], ["O", 0.4286, 0.6244, 0.7899], ["O", 0.831, 0.7148, 0.6177], ["P", 0.9228, 0.3931, 0.7188], ["O", 0.1562, 0.0544, 0.7255], ["P", 0.7683, 0.8933, 0.7949], ["O", 0.8447, 0.3172, 0.746], ["O", 0.3705, 0.1638, 0.9645], ["P", 0.1184, 0.5641, 0.7601], ["O", 0.7277, 0.0331, 0.7268], ["O", 0.6951, 0.8355, 0.61], ["O", 0.1444, 0.1669, 0.8331], ["P", 0.8531, 0.0806, 0.6486], ["O", 0.8453, 0.5995, 0.8126], ["O", 0.4674, 0.035, 0.6882], ["O", 0.3457, 0.5096, 0.8942], ["P", 0.7386, 0.5721, 0.8909], ["O", 0.3599, 0.348, 0.8602], ["O", 0.6776, 0.1105, 0.7734], ["Si", 0.5995, 0.8413, 0.9067], ["O", 0.7914, 0.2246, 0.9132], ["O", 0.1271, 0.3304, 0.8683], ["O", 0.0335, 0.5146, 0.6157], ["P", 0.3277, 0.8384, 0.6249], ["O", 0.4821, 0.906, 0.7488], ["P", 0.8326, 0.8543, 0.6219], ["O", 0.5325, 0.5356, 0.9632], ["O", 0.7005, 0.4857, 0.9218], ["Si", 0.1887, 0.4732, 0.8862], ["O", 0.0514, 0.5345, 0.7302], ["Si", 0.9137, 0.5068, 0.8033], ["O", 0.1571, 0.0932, 0.931], ["P", 0.2156, 0.3039, 0.845], ["O", 0.392, 0.3177, 0.9117], ["O", 0.7846, 0.4983, 0.8725], ["O", 0.6527, 0.8013, 0.9671], ["O", 0.1087, 0.4667, 0.9151], ["Si", 0.623, 0.7619, 0.8458], ["O", 0.257, 0.4297, 0.824], ["P", 0.3584, 0.5883, 0.8161], ["O", 0.4569, 0.6469, 0.8422], ["O", 0.9082, 0.7092, 0.6974], ["O", 0.8102, 0.7208, 0.8981], ["O", 0.1859, 0.335, 0.6106], ["P", 0.4196, 0.4167, 0.8897], ["O", 0.9451, 0.5487, 0.9294], ["P", 0.4225, 0.8799, 0.682], ["O", 0.7534, 0.5164, 0.6631], ["O", 0.6062, 0.2895, 0.7587], ["O", 0.6643, 0.8807, 0.771], ["O", 0.7318, 0.9717, 0.9213], ["O", 0.0123, 0.1596, 0.657], ["O", 0.8343, 0.3454, 0.6487], ["O", 0.3217, 0.8054, 0.708], ["P", 0.0681, 0.1402, 0.9469], ["O", 0.5241, 0.8366, 0.6772], ["P", 0.7197, 0.2692, 0.7673], ["O", 0.4523, 0.473, 0.614], ["O", 0.8023, 0.3464, 0.7944], ["P", 0.5328, 0.6688, 0.9544], ["O", 0.5564, 0.2607, 0.6619], ["O", 0.8321, 0.449, 0.7051], ["O", 0.3241, 0.2089, 0.6141], ["P", 0.7132, 0.6153, 0.8122], ["O", 0.1964, 0.837, 0.6142], ["O", 0.1419, 0.4566, 0.7717], ["O", 0.9054, 0.0157, 0.7941], ["O", 0.9721, 0.0224, 0.9661], ["P", 0.089, 0.5607, 0.936], ["P", 0.8804, 0.5828, 0.6834], ["O", 0.2467, 0.7164, 0.7551], ["O", 0.717, 0.6874, 0.8407], ["P", 0.1418, 0.6392, 0.8406], ["Si", 0.2558, 0.0375, 0.9461], ["O", 0.9726, 0.9692, 0.6099], ["O", 0.7549, 0.088, 0.6672], ["O", 0.0089, 0.5045, 0.8289], ["O", 0.319, 0.9798, 0.9228], ["O", 0.2621, 0.6568, 0.8201], ["O", 0.4187, 0.6579, 0.7299], ["O", 0.461, 0.854, 0.911], ["O", 0.8396, 0.6397, 0.963], ["O", 0.2952, 0.3433, 0.6536], ["O", 0.7472, 0.3795, 0.9626], ["O", 0.389, 0.6509, 0.962], ["Si", 0.9999, 0.4636, 0.6469], ["Si", 0.1417, 0.3026, 0.6688], ["O", 0.1157, 0.4288, 0.6597], ["O", 0.0771, 0.5025, 0.9646], ["O", 0.8502, 0.1257, 0.6181], ["O", 0.2074, 0.7111, 0.9326], ["O", 0.6632, 0.3726, 0.6148], ["P", 0.8149, 0.1295, 0.93], ["O", 0.1898, 0.2643, 0.6981], ["O", 0.0077, 0.5874, 0.6678], ["O", 0.5827, 0.4889, 0.8063]]}, "structure_after_r2scan": {"lattice_angstrom": [[9.567, 5.524, 0.0], [-9.567, 5.524, 0.0], [0.0, 0.0, 48.606]], "sites_fractional": [["Ga", 0.0025, 0.5006, 0.579], ["Ga", 0.1663, 0.8329, 0.5761], ["Ga", 0.0004, 0.9995, 0.5733], ["Ga", 0.1645, 0.334, 0.5736], ["Ga", 0.3324, 0.6689, 0.5775], ["Ga", 0.3328, 0.1702, 0.5768], ["Ga", 0.4981, 0.4986, 0.5767], ["Ga", 0.6663, 0.8324, 0.5735], ["Ga", 0.4989, 0.0007, 0.5779], ["Ga", 0.6683, 0.3383, 0.5786], ["Ga", 0.8327, 0.668, 0.5792], ["Ga", 0.8362, 0.159, 0.5809], ["N", 0.1662, 0.6657, 0.5637], ["N", 0.334, 0.004, 0.5642], ["N", 0.1665, 0.1664, 0.5623], ["N", 0.334, 0.5053, 0.5633], ["N", 0.4994, 0.8353, 0.5638], ["N", 0.5012, 0.3336, 0.5636], ["N", 0.6654, 0.6616, 0.5637], ["N", 0.8332, 0.0014, 0.5621], ["N", 0.6701, 0.1678, 0.5674], ["N", 0.8371, 0.5042, 0.5655], ["N", 0.9997, 0.8291, 0.5633], ["N", 0.9938, 0.3298, 0.5649], ["Ga", 0.1663, 0.6658, 0.524], ["Ga", 0.3335, 0.0009, 0.524], ["Ga", 0.1672, 0.1665, 0.5229], ["Ga", 0.3343, 0.5019, 0.5235], ["Ga", 0.4991, 0.8335, 0.5237], ["Ga", 0.5005, 0.3334, 0.5239], ["Ga", 0.6669, 0.665, 0.5237], ["Ga", 0.8335, 0.0016, 0.523], ["Ga", 0.6678, 0.167, 0.5254], ["Ga", 0.8345, 0.5014, 0.5249], ["Ga", 0.9996, 0.8314, 0.5236], ["Ga", 0.9976, 0.3326, 0.5244], ["N", 0.0, 0.5, 0.5106], ["N", 0.1667, 0.8333, 0.5106], ["N", 0.0, 0.0, 0.5106], ["N", 0.1667, 0.3333, 0.5106], ["N", 0.3333, 0.6667, 0.5106], ["N", 0.3333, 0.1667, 0.5106], ["N", 0.5, 0.5, 0.5106], ["N", 0.6667, 0.8333, 0.5106], ["N", 0.5, 0.0, 0.5106], ["N", 0.6667, 0.3333, 0.5106], ["N", 0.8333, 0.6667, 0.5106], ["N", 0.8333, 0.1667, 0.5106], ["Ga", 0.0, 0.5, 0.4704], ["Ga", 0.1667, 0.8333, 0.4704], ["Ga", 0.0, 0.0, 0.4704], ["Ga", 0.1667, 0.3333, 0.4704], ["Ga", 0.3333, 0.6667, 0.4704], ["Ga", 0.3333, 0.1667, 0.4704], ["Ga", 0.5, 0.5, 0.4704], ["Ga", 0.6667, 0.8333, 0.4704], ["Ga", 0.5, 0.0, 0.4704], ["Ga", 0.6667, 0.3333, 0.4704], ["Ga", 0.8333, 0.6667, 0.4704], ["Ga", 0.8333, 0.1667, 0.4704], ["N", 0.1667, 0.6667, 0.4572], ["N", 0.3333, 1.0, 0.4572], ["N", 0.1667, 0.1667, 0.4572], ["N", 0.3333, 0.5, 0.4572], ["N", 0.5, 0.8333, 0.4572], ["N", 0.5, 0.3333, 0.4572], ["N", 0.6667, 0.6667, 0.4572], ["N", 0.8333, 1.0, 0.4572], ["N", 0.6667, 0.1667, 0.4572], ["N", 0.8333, 0.5, 0.4572], ["N", 0.0, 0.8333, 0.4572], ["N", 1.0, 0.3333, 0.4572], ["Ga", 0.1667, 0.6667, 0.4169], ["Ga", 0.3333, 1.0, 0.4169], ["Ga", 0.1667, 0.1667, 0.4169], ["Ga", 0.3333, 0.5, 0.4169], ["Ga", 0.5, 0.8333, 0.4169], ["Ga", 0.5, 0.3333, 0.4169], ["Ga", 0.6667, 0.6667, 0.4169], ["Ga", 0.8333, 1.0, 0.4169], ["Ga", 0.6667, 0.1667, 0.4169], ["Ga", 0.8333, 0.5, 0.4169], ["Ga", 0.0, 0.8333, 0.4169], ["Ga", 1.0, 0.3333, 0.4169], ["N", 0.0, 0.5, 0.4038], ["N", 0.1667, 0.8333, 0.4038], ["N", 0.0, 0.0, 0.4038], ["N", 0.1667, 0.3333, 0.4038], ["N", 0.3333, 0.6667, 0.4038], ["N", 0.3333, 0.1667, 0.4038], ["N", 0.5, 0.5, 0.4038], ["N", 0.6667, 0.8333, 0.4038], ["N", 0.5, 0.0, 0.4038], ["N", 0.6667, 0.3333, 0.4038], ["N", 0.8333, 0.6667, 0.4038], ["N", 0.8333, 0.1667, 0.4038], ["Ga", 0.0, 0.5, 0.3635], ["Ga", 0.1667, 0.8333, 0.3635], ["Ga", 0.0, 0.0, 0.3635], ["Ga", 0.1667, 0.3333, 0.3635], ["Ga", 0.3333, 0.6667, 0.3635], ["Ga", 0.3333, 0.1667, 0.3635], ["Ga", 0.5, 0.5, 0.3635], ["Ga", 0.6667, 0.8333, 0.3635], ["Ga", 0.5, 0.0, 0.3635], ["Ga", 0.6667, 0.3333, 0.3635], ["Ga", 0.8333, 0.6667, 0.3635], ["Ga", 0.8333, 0.1667, 0.3635], ["N", 0.1667, 0.6667, 0.3503], ["N", 0.3333, 1.0, 0.3503], ["N", 0.1667, 0.1667, 0.3503], ["N", 0.3333, 0.5, 0.3503], ["N", 0.5, 0.8333, 0.3503], ["N", 0.5, 0.3333, 0.3503], ["N", 0.6667, 0.6667, 0.3503], ["N", 0.8333, 1.0, 0.3503], ["N", 0.6667, 0.1667, 0.3503], ["N", 0.8333, 0.5, 0.3503], ["N", 0.0, 0.8333, 0.3503], ["N", 1.0, 0.3333, 0.3503], ["H", 0.3333, 1.0, 0.3294], ["H", 0.1667, 0.1667, 0.3294], ["H", 0.3333, 0.5, 0.3294], ["H", 0.5, 0.8333, 0.3294], ["H", 0.6667, 0.6667, 0.3294], ["H", 0.6667, 0.1667, 0.3294], ["H", 0.8333, 0.5, 0.3294], ["H", 0.0, 0.8333, 0.3294], ["H", 1.0, 0.3333, 0.3294], ["Ga", 0.0069, 0.5012, 0.0013], ["Ga", 0.1684, 0.8455, 0.9994], ["Ga", 0.9995, 0.9979, 0.0019], ["Ga", 0.1649, 0.3259, 0.9996], ["Ga", 0.3383, 0.6681, 0.9993], ["Ga", 0.3394, 0.1679, 0.0008], ["Ga", 0.5017, 0.5005, 0.0007], ["Ga", 0.6684, 0.8328, 0.0041], ["Ga", 0.4903, 0.99, 0.9986], ["Ga", 0.6734, 0.3366, 0.9987], ["Ga", 0.8331, 0.6641, 0.0012], ["Ga", 0.8292, 0.1611, 0.9992], ["N", 0.1725, 0.6746, 0.0115], ["N", 0.3358, 0.0015, 0.0145], ["N", 0.1695, 0.1644, 0.0138], ["N", 0.3299, 0.4954, 0.0125], ["N", 0.4996, 0.8322, 0.0144], ["N", 0.5076, 0.3376, 0.0125], ["N", 0.6684, 0.6638, 0.0148], ["N", 0.8329, 0.001, 0.0146], ["N", 0.6612, 0.163, 0.011], ["N", 0.8396, 0.4997, 0.0136], ["N", 0.9958, 0.8304, 0.014], ["N", 0.9986, 0.3289, 0.0124], ["Ga", 0.1684, 0.6691, 0.0527], ["Ga", 0.3339, 0.0001, 0.0537], ["Ga", 0.1675, 0.1666, 0.0536], ["Ga", 0.3326, 0.4992, 0.053], ["Ga", 0.4992, 0.8337, 0.0538], ["Ga", 0.5014, 0.334, 0.0531], ["Ga", 0.6671, 0.6659, 0.0542], ["Ga", 0.8335, 0.0008, 0.0541], ["Ga", 0.665, 0.1656, 0.0523], ["Ga", 0.8339, 0.4999, 0.0536], ["Ga", 0.9995, 0.8328, 0.0537], ["Ga", 0.9997, 0.332, 0.0531], ["N", 0.0, 0.5, 0.0666], ["N", 0.1667, 0.8333, 0.0666], ["N", 0.0, 0.0, 0.0666], ["N", 0.1667, 0.3333, 0.0666], ["N", 0.3333, 0.6667, 0.0666], ["N", 0.3333, 0.1667, 0.0666], ["N", 0.5, 0.5, 0.0666], ["N", 0.6667, 0.8333, 0.0666], ["N", 0.5, 0.0, 0.0666], ["N", 0.6667, 0.3333, 0.0666], ["N", 0.8333, 0.6667, 0.0666], ["N", 0.8333, 0.1667, 0.0666], ["Ga", 0.0, 0.5, 0.1069], ["Ga", 0.1667, 0.8333, 0.1069], ["Ga", 0.0, 0.0, 0.1069], ["Ga", 0.1667, 0.3333, 0.1069], ["Ga", 0.3333, 0.6667, 0.1069], ["Ga", 0.3333, 0.1667, 0.1069], ["Ga", 0.5, 0.5, 0.1069], ["Ga", 0.6667, 0.8333, 0.1069], ["Ga", 0.5, 0.0, 0.1069], ["Ga", 0.6667, 0.3333, 0.1069], ["Ga", 0.8333, 0.6667, 0.1069], ["Ga", 0.8333, 0.1667, 0.1069], ["N", 0.1667, 0.6667, 0.12], ["N", 0.3333, 1.0, 0.12], ["N", 0.1667, 0.1667, 0.12], ["N", 0.3333, 0.5, 0.12], ["N", 0.5, 0.8333, 0.12], ["N", 0.5, 0.3333, 0.12], ["N", 0.6667, 0.6667, 0.12], ["N", 0.8333, 1.0, 0.12], ["N", 0.6667, 0.1667, 0.12], ["N", 0.8333, 0.5, 0.12], ["N", 0.0, 0.8333, 0.12], ["N", 1.0, 0.3333, 0.12], ["Ga", 0.1667, 0.6667, 0.1603], ["Ga", 0.3333, 1.0, 0.1603], ["Ga", 0.1667, 0.1667, 0.1603], ["Ga", 0.3333, 0.5, 0.1603], ["Ga", 0.5, 0.8333, 0.1603], ["Ga", 0.5, 0.3333, 0.1603], ["Ga", 0.6667, 0.6667, 0.1603], ["Ga", 0.8333, 1.0, 0.1603], ["Ga", 0.6667, 0.1667, 0.1603], ["Ga", 0.8333, 0.5, 0.1603], ["Ga", 0.0, 0.8333, 0.1603], ["Ga", 1.0, 0.3333, 0.1603], ["N", 0.0, 0.5, 0.1735], ["N", 0.1667, 0.8333, 0.1735], ["N", 0.0, 0.0, 0.1735], ["N", 0.1667, 0.3333, 0.1735], ["N", 0.3333, 0.6667, 0.1735], ["N", 0.3333, 0.1667, 0.1735], ["N", 0.5, 0.5, 0.1735], ["N", 0.6667, 0.8333, 0.1735], ["N", 0.5, 0.0, 0.1735], ["N", 0.6667, 0.3333, 0.1735], ["N", 0.8333, 0.6667, 0.1735], ["N", 0.8333, 0.1667, 0.1735], ["Ga", 0.0, 0.5, 0.2137], ["Ga", 0.1667, 0.8333, 0.2137], ["Ga", 0.0, 0.0, 0.2137], ["Ga", 0.1667, 0.3333, 0.2137], ["Ga", 0.3333, 0.6667, 0.2137], ["Ga", 0.3333, 0.1667, 0.2137], ["Ga", 0.5, 0.5, 0.2137], ["Ga", 0.6667, 0.8333, 0.2137], ["Ga", 0.5, 0.0, 0.2137], ["Ga", 0.6667, 0.3333, 0.2137], ["Ga", 0.8333, 0.6667, 0.2137], ["Ga", 0.8333, 0.1667, 0.2137], ["N", 0.1667, 0.6667, 0.2269], ["N", 0.3333, 1.0, 0.2269], ["N", 0.1667, 0.1667, 0.2269], ["N", 0.3333, 0.5, 0.2269], ["N", 0.5, 0.8333, 0.2269], ["N", 0.5, 0.3333, 0.2269], ["N", 0.6667, 0.6667, 0.2269], ["N", 0.8333, 1.0, 0.2269], ["N", 0.6667, 0.1667, 0.2269], ["N", 0.8333, 0.5, 0.2269], ["N", 0.0, 0.8333, 0.2269], ["N", 1.0, 0.3333, 0.2269], ["H", 0.3333, 1.0, 0.2479], ["H", 0.1667, 0.1667, 0.2479], ["H", 0.3333, 0.5, 0.2479], ["H", 0.5, 0.8333, 0.2479], ["H", 0.6667, 0.6667, 0.2479], ["H", 0.6667, 0.1667, 0.2479], ["H", 0.8333, 0.5, 0.2479], ["H", 0.0, 0.8333, 0.2479], ["H", 1.0, 0.3333, 0.2479], ["Si", 0.6988, 0.3713, 0.6457], ["O", 0.4137, 0.2432, 0.7083], ["O", 0.1219, 0.7891, 0.845], ["O", 0.9663, 0.3065, 0.7051], ["Si", 0.4343, 0.1648, 0.6811], ["O", 0.9974, 0.6119, 0.7753], ["O", 0.6286, 0.8478, 0.8759], ["O", 0.7983, 0.1482, 0.9617], ["O", 0.5526, 0.702, 0.9232], ["O", 0.1536, 0.6017, 0.8686], ["O", 0.7326, 0.7636, 0.7907], ["P", 0.3644, 0.7823, 0.736], ["O", 0.5593, 0.5371, 0.8829], ["O", 0.1471, 0.2826, 0.9617], ["Si", 0.3502, 0.8706, 0.9339], ["O", 0.1483, 0.9123, 0.9662], ["P", 0.6261, 0.0125, 0.753], ["O", 0.4596, 0.974, 0.6158], ["P", 0.3172, 0.3399, 0.6226], ["O", 0.4162, 0.9125, 0.9643], ["O", 0.3359, 0.7114, 0.6153], ["O", 0.2635, 0.0961, 0.6754], ["O", 0.9666, 0.1613, 0.925], ["P", 0.2442, 0.1581, 0.705], ["O", 0.664, 0.9019, 0.8221], ["P", 0.7889, 0.5179, 0.9446], ["O", 0.8346, 0.916, 0.6505], ["O", 0.3084, 0.8396, 0.6568], ["O", 0.4181, 0.6498, 0.7913], ["O", 0.8309, 0.7124, 0.6177], ["P", 0.9241, 0.392, 0.7202], ["O", 0.1653, 0.0585, 0.7263], ["P", 0.7483, 0.9141, 0.7946], ["O", 0.8484, 0.3278, 0.7483], ["O", 0.3633, 0.1702, 0.964], ["P", 0.1076, 0.5828, 0.7606], ["O", 0.7032, 0.0566, 0.7275], ["O", 0.6972, 0.8352, 0.6101], ["O", 0.1346, 0.1877, 0.8312], ["P", 0.8566, 0.0786, 0.6487], ["O", 0.8342, 0.6292, 0.8104], ["O", 0.4714, 0.0408, 0.6861], ["O", 0.3344, 0.532, 0.8917], ["P", 0.725, 0.5841, 0.8902], ["O", 0.3447, 0.36, 0.8602], ["O", 0.6533, 0.1362, 0.774], ["Si", 0.5902, 0.8498, 0.9074], ["O", 0.7914, 0.2376, 0.9137], ["O", 0.1119, 0.3427, 0.868], ["O", 0.0327, 0.51, 0.6157], ["P", 0.3265, 0.8389, 0.6248], ["O", 0.46, 0.9328, 0.7497], ["P", 0.8342, 0.8524, 0.622], ["O", 0.5266, 0.5402, 0.9629], ["O", 0.6898, 0.496, 0.9211], ["Si", 0.173, 0.4871, 0.8852], ["O", 0.0524, 0.5383, 0.7301], ["Si", 0.9002, 0.5335, 0.8022], ["O", 0.1489, 0.0962, 0.9305], ["P", 0.2027, 0.3213, 0.8445], ["O", 0.3709, 0.3409, 0.9125], ["O", 0.7703, 0.5123, 0.8713], ["O", 0.6455, 0.8052, 0.9671], ["O", 0.0975, 0.4739, 0.915], ["Si", 0.6121, 0.7832, 0.8459], ["O", 0.246, 0.4541, 0.8254], ["P", 0.346, 0.6123, 0.8173], ["O", 0.4453, 0.6708, 0.8432], ["O", 0.9121, 0.7049, 0.6986], ["O", 0.7959, 0.7321, 0.8979], ["O", 0.1857, 0.3344, 0.6106], ["P", 0.4042, 0.4343, 0.8892], ["O", 0.9334, 0.556, 0.9288], ["P", 0.4196, 0.8829, 0.6819], ["O", 0.7533, 0.5162, 0.664], ["O", 0.6212, 0.3359, 0.7541], ["O", 0.6411, 0.906, 0.772], ["O", 0.7178, 0.9814, 0.9227], ["O", 0.0161, 0.1542, 0.6569], ["O", 0.8291, 0.3422, 0.6481], ["O", 0.3151, 0.8175, 0.7076], ["P", 0.0607, 0.1437, 0.9466], ["O", 0.5173, 0.8344, 0.6777], ["P", 0.716, 0.2977, 0.7665], ["O", 0.4515, 0.473, 0.614], ["O", 0.7883, 0.3715, 0.7945], ["P", 0.5255, 0.6729, 0.9543], ["O", 0.5502, 0.2626, 0.6595], ["O", 0.8318, 0.4421, 0.7048], ["O", 0.3247, 0.2093, 0.614], ["P", 0.6969, 0.6364, 0.8112], ["O", 0.195, 0.8362, 0.6138], ["O", 0.1353, 0.4859, 0.7756], ["O", 0.8866, 0.0342, 0.7929], ["O", 0.9656, 0.0262, 0.966], ["P", 0.0754, 0.5651, 0.9361], ["P", 0.8807, 0.5783, 0.6842], ["O", 0.2299, 0.7368, 0.7547], ["O", 0.7038, 0.7076, 0.84], ["P", 0.127, 0.6623, 0.8412], ["Si", 0.248, 0.0426, 0.946], ["O", 0.9743, 0.9663, 0.6099], ["O", 0.7588, 0.087, 0.6671], ["O", 0.9956, 0.5335, 0.8279], ["O", 0.3099, 0.9836, 0.9229], ["O", 0.2505, 0.6814, 0.8216], ["O", 0.419, 0.6886, 0.7337], ["O", 0.4479, 0.8555, 0.9113], ["O", 0.8303, 0.6451, 0.9629], ["O", 0.295, 0.3429, 0.6536], ["O", 0.7321, 0.3846, 0.9615], ["O", 0.3813, 0.6537, 0.9621], ["Si", 0.9957, 0.4586, 0.6469], ["Si", 0.1417, 0.2991, 0.6691], ["O", 0.1077, 0.4197, 0.6601], ["O", 0.0603, 0.5029, 0.9643], ["O", 0.8556, 0.1252, 0.6181], ["O", 0.1951, 0.7157, 0.9338], ["O", 0.6702, 0.3864, 0.6141], ["P", 0.8104, 0.1395, 0.9304], ["O", 0.1916, 0.2652, 0.6984], ["O", 0.0058, 0.5829, 0.6676], ["O", 0.5693, 0.5059, 0.8062]]}, "definitions": "The barrier for holes is the channel's valence edge less the insulator's, and that for electrons is the insulator's conduction edge less the channel's. By our own rule, the glass's valence edge passes over one filled level for every 20 anions, which in oxides usually puts it 0.2 to 0.7 eV under the highest, and with nitrogen can put it further. Its conduction edge passes over up to as many empty levels that are spread over fewer than ten atoms.", "run_times": ["r²SCAN and HSE06 on the channel's crystal (4 atoms): 11 s on 16 vCPUs (Intel Xeon).", "melt, quench and vibrations of the glass with PET-MAD, 6 runs (114 atoms): 2,326 to 2,442 s each on 4 vCPUs (AMD EPYC).", "r²SCAN relaxation of the glass in the DFT code, 5 runs (114 atoms): 423 to 877 s each on 16 vCPUs (AMD EPYC, Intel Xeon).", "levels of the glass in the DFT code, once with HSE06 and twice with dielectric-dependent PBE0, 5 runs (114 atoms): 280 to 1,039 s each on 16 vCPUs (AMD EPYC, Intel Xeon).", "r²SCAN relaxation of the glass in the DFT code, with no result: 3,830 s on 16 vCPUs (AMD EPYC).", "melt and quench of the insulator on the channel with PET-MAD, 10 runs (291 atoms): 1,271 to 1,742 s each on 16 vCPUs (AMD EPYC).", "r²SCAN relaxation of the stack in the DFT code, 10 runs (381 atoms): 767 to 1,424 s each on 16 vCPUs (Intel Xeon)."]}